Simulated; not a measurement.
{"material": "A free film of monoclinic (P2₁/c) ZrO2 with (101) faces, 12 layers of cations thick, at its crystal's own lattice, bare", "series": ["A free film of monoclinic (P2₁/c) ZrO2 with (101) faces, at its crystal's own lattice, bare. What changes is the thickness.", "A free film of a compound in the phase monoclinic (P2₁/c) with (101) faces, 12 layers of cations thick, at its crystal's own lattice, bare. What changes is the compound.", "A free film of ZrO2 with faces that come from the fluorite cube's {110}, 12 layers of cations thick, at its crystal's own lattice, bare. What changes is the phase and its face."], "method": "Plane-wave PAW DFT in VASP 6.6.1, with static nuclei and a 600 eV cutoff, on a neutral periodic film of Zr24O48 with 14 Å of vacuum and a dipole correction. It was cut from the crystal's r²SCAN+rVV10 structure (indexed on a cell of 5.130, 5.234 and 5.291 Å at 90.0°, 99.1° and 90.0°), with a face of 5.234 × 7.933 Å at 90.0°. Energies are on a 2×1 k-mesh that is shifted off Γ. Levels are on a 2×2 one with Γ, which can miss a band's edge, and so are HSE06's energies, as differences from r²SCAN+rVV10's. One-shot HSE06 is HSE06's energy and levels on r²SCAN+rVV10's orbitals, without self-consistency. There is no vibrational energy, substrate or electrode. The learned potential PET-MAD, with an electrostatic term of ours, relaxed 687 arrangements of a face on 3 cuts of the crystal, with the inside held, and then 27 whole films. It also relaxed 6 starts made from the forms that like films take at another thickness or strain, in a smaller cell or in a like compound. With steps from PET-MAD, r²SCAN+rVV10 relaxed 1 structure. No larger cell was searched, and no other phase unless this film or a like one fell into it. Every atom was free, with no symmetry. The other functionals' values are single points on that structure and on its crystal's. By our own marks, a film keeps its phase if at most a twentieth of its middle layers' bonds break, as few are new, and as vectors they lie within 0.42 Å of the crystal's on average. A bond that moves by over 1.2 Å counts as broken.", "known_errors": ["r²SCAN+rVV10's bare surface energies, as means over Wulff shapes, against 17 measured on oxides, nearly all by calorimetry on powders: 28% off on average (our mark is 25%), and 7 are too large in size; the changes between them are 79% off (mark 50%), and 37 of 49 go the right way. This missed our marks. The measurements disagree too: monoclinic ZrO2 has 3.45 J/m² by its heat of solution (Radha et al., 2009), and 1.93 by that of adsorbing water (Drazin and Castro, 2015).", "r²SCAN+rVV10's shifts of the outer atoms, against 18 from diffraction on TiO2, Al2O3, MgO and ZnO: 64% off on average (our mark is 40%), and 12 are too large in size; 16 of 18 have the right sign. This missed our marks.", "The crystals' ionisation energies in HSE06, one-shot or self-consistent, against 9 from photoemission on oxides and GaN: 7% off on average (our mark is 10%), and 3 are too large in size; the changes between them are 71% off (mark 50%), and 24 of 27 go the right way. This missed our marks.", "A search with twice the effort, from another seed, found a lower form, by over 0.02 J/m², in 0 of 40 bare films that keep their phase. The largest gain was 0.00 J/m², or 0% of their mean surface energy.", "The records give the forms so found, but a film with no such start may have missed as much.", "In PBEsol, Quantum ESPRESSO's energies for each area differ from VASP's by 1.1% on average, in 82 of our bare films.", "On average over the 319 of our bare ZrO2 films that had both, one-shot HSE06 differs from self-consistent HSE06 by 0.2% in the energy for each area, +0.05 eV (+0.6%) in the ionisation energy and +0.12 eV (+2.4%) in the gap."], "thickness_at_the_crystal's_density_nm": 2.03, "r²SCAN+rVV10_phase": "Of the 84 bonds that its middle has as cut, it has broken 0, and it has made 0 new. As vectors they lie 0.06 Å from the crystal's. The coordination there is 6.7. So it keeps its phase.", "energies": {"about": "The film's energy over that of its crystal, for the area of its two faces, so it's their mean.", "surface_energy_J_per_m2": {"r²SCAN+rVV10": 1.937, "r²SCAN": 1.702, "PBEsol": 1.612, "LDA": 1.855, "one-shot HSE06": 1.575, "spread_as_percent_of_the_main_value": 19}, "the_compound's_usual_phase": "monoclinic (P2₁/c)", "the_film's_energy_over_that_phase's_crystal_meV_per_cation": {"r²SCAN+rVV10": 418.2, "r²SCAN": 367.5, "PBEsol": 348.1, "LDA": 400.6, "one-shot HSE06": 340.1}}, "r²SCAN+rVV10_stress": {"about": "The film's stress beyond its crystal's, as the mean of its two faces. It's positive where a face would shrink, and x is along the cell's first axis.", "surface_stress_N_per_m": {"xx": 1.43, "yy": -0.59, "xy": 0.01}}, "levels_eV": {"the_top's_vacuum_over_the_bottom's": {"r²SCAN+rVV10": -0.01, "r²SCAN": -0.01, "PBEsol": -0.01, "LDA": -0.01}, "about_the_edges": "Against the vacuum beside each face. The film's own edges are its last filled and first empty levels, wherever in the film they lie. The crystal's edges are those of the bulk, placed by the mean potential at the middle layers' cations, so they leave out surface states and confinement.", "the_film's_own_edges": {"r²SCAN+rVV10": {"top": {"ionisation_energy": 6.2, "electron_affinity": 1.93}, "bottom": {"ionisation_energy": 6.21, "electron_affinity": 1.94}, "gap": 4.27}, "one-shot HSE06": {"top": {"ionisation_energy": 6.93, "electron_affinity": 1.49}, "bottom": {"ionisation_energy": 6.94, "electron_affinity": 1.5}, "gap": 5.44}}, "the_crystal's_edges": {"r²SCAN+rVV10": {"top": {"ionisation_energy": 6.16, "electron_affinity": 2.01}, "bottom": {"ionisation_energy": 6.17, "electron_affinity": 2.03}, "gap": 4.14}, "one-shot HSE06": {"top": {"ionisation_energy": 6.89, "electron_affinity": 1.58}, "bottom": {"ionisation_energy": 6.9, "electron_affinity": 1.59}, "gap": 5.31}}}, "r²SCAN+rVV10_structure": {"about": "Coordinations are Hoppe's effective ones, with their weighted bond lengths. An anion's charge is Bader's, with its hydrogens'. A face's anions are those down to 1.2 Å under its outer layer of cations.", "space_group_within_0.05_A": "P2_1", "its_cut_leaves_two_like_faces": true, "the_crystal": {"coordination": 6.7, "bond_A": 2.143, "bader_charge_e": 2.67, "anions": ["4 O on 3 cations at 2.10 Å, -1.31 e", "4 O on 4 cations at 2.21 Å, -1.36 e"]}, "layers_of_cations_from_the_top": {"coordination": [4.8, 5.9, 6.7, 6.6, 6.7, 6.7, 6.7, 6.7, 6.6, 6.7, 5.9, 4.8], "bond_A": [2.036, 2.125, 2.141, 2.141, 2.141, 2.141, 2.141, 2.141, 2.141, 2.141, 2.125, 2.036], "bader_charge_e": [2.57, 2.66, 2.67, 2.67, 2.67, 2.67, 2.67, 2.67, 2.67, 2.67, 2.66, 2.57]}, "spacings_between_them_A": [1.262, 1.962, 1.631, 1.718, 1.685, 1.701, 1.685, 1.719, 1.631, 1.961, 1.262], "their_changes_from_the_crystal's_percent": [-25.3, 16.1, -3.4, 1.7, -0.2, 0.7, -0.3, 1.7, -3.4, 16.1, -25.3], "each_face's_anions_and_any_foreign_ones_inside": {"top": ["2 O on 2 cations at 2.00 Å, -1.27 e", "2 O on 3 cations at 2.14 Å, -1.32 e"], "bottom": ["2 O on 2 cations at 2.00 Å, -1.27 e", "2 O on 3 cations at 2.14 Å, -1.32 e"]}, "cell_A": [[5.234, 0.0, 0.0], [0.0, 7.933, 0.0], [0.0, 0.0, 33.5]], "fractional_positions": {"O": "0.7892 0.2592 0.7903; 0.2749 0.6274 0.7846; 0.2183 0.0394 0.7780; 0.7614 0.6559 0.7700; 0.7050 0.9828 0.7360; 0.2622 0.3693 0.7359; 0.7527 0.3968 0.7199; 0.3132 0.7889 0.7179; 0.2390 0.1126 0.6862; 0.8213 0.7318 0.6855; 0.1785 0.5185 0.6695; 0.7447 0.1392 0.6672; 0.6728 0.4756 0.6349; 0.2604 0.8563 0.6337; 0.7462 0.8784 0.6187; 0.3251 0.2571 0.6180; 0.8298 0.2216 0.5843; 0.2421 0.5960 0.5835; 0.7565 0.6224 0.5685; 0.1653 0.9959 0.5673; 0.6644 0.9657 0.5339; 0.2563 0.3382 0.5327; 0.7415 0.3657 0.5179; 0.3334 0.7370 0.5166; 0.8333 0.7087 0.4834; 0.2415 0.0800 0.4822; 0.7561 0.1077 0.4673; 0.1642 0.4801 0.4661; 0.6649 0.4498 0.4327; 0.2562 0.8234 0.4315; 0.7416 0.8497 0.4166; 0.3292 0.2243 0.4157; 0.8248 0.1887 0.3820; 0.2456 0.5673 0.3813; 0.7596 0.5894 0.3662; 0.1722 0.9702 0.3651; 0.2443 0.3066 0.3328; 0.6780 0.9272 0.3305; 0.3204 0.7141 0.3145; 0.7383 0.3331 0.3138; 0.8125 0.6570 0.2821; 0.2523 0.0492 0.2801; 0.7617 0.0763 0.2642; 0.2042 0.4628 0.2640; 0.2609 0.7898 0.2300; 0.7176 0.4064 0.2219; 0.7742 0.8186 0.2154; 0.2889 0.1864 0.2097", "Zr": "0.5595 0.4387 0.7729; 0.4561 0.8475 0.7708; 0.9806 0.1597 0.7418; 0.0418 0.6021 0.7267; 0.5499 0.9163 0.6760; 0.4574 0.3358 0.6753; 0.9578 0.6475 0.6282; 0.0390 0.0856 0.6258; 0.5421 0.3929 0.5770; 0.4561 0.8265 0.5743; 0.9568 0.1347 0.5267; 0.0408 0.5684 0.5241; 0.5405 0.8773 0.4759; 0.4569 0.3112 0.4733; 0.9555 0.6191 0.4257; 0.0419 0.0529 0.4230; 0.5383 0.3599 0.3742; 0.4574 0.7982 0.3719; 0.9568 0.1098 0.3247; 0.0494 0.5296 0.3240; 0.5410 0.8439 0.2733; 0.4802 0.2860 0.2583; 0.9552 0.5982 0.2292; 0.0591 0.0070 0.2271"}}, "run_times": ["a crystal's r²SCAN+rVV10 relaxation in VASP, with steps from PET-MAD (12 atoms): 274 s on 16 vCPUs (AMD EPYC).", "a search of the faces with the learned potential PET-MAD, 3 runs (72 atoms): 297 to 440 s each on 16 vCPUs (AMD EPYC, Intel Xeon).", "a film's r²SCAN+rVV10 relaxation in VASP, with steps from PET-MAD (72 atoms): 1,399 s on 16 vCPUs (AMD EPYC).", "relaxations with the learned potential PET-MAD, 2 runs (72 atoms): 40 to 46 s each on 8 vCPUs (AMD EPYC).", "a film's single points in VASP, in r²SCAN+rVV10, r²SCAN, PBEsol and the LDA, with Bader's charges by critic2 (72 atoms): 1,265 s on 16 vCPUs (Intel Xeon).", "a film's one-shot HSE06 single point in VASP, after one in r²SCAN+rVV10 (72 atoms): 1,427 s on 32 vCPUs (AMD EPYC).", "a crystal's single points in VASP, in r²SCAN+rVV10, r²SCAN, PBEsol and the LDA, with Bader's charges by critic2 (12 atoms): 164 s on 8 vCPUs (Intel Xeon).", "a crystal's one-shot HSE06 single point in VASP, after one in r²SCAN+rVV10, 2 runs (12 atoms): 175 to 197 s each on 8 vCPUs (AMD EPYC, Intel Xeon).", "a crystal's single points in VASP, in r²SCAN+rVV10, r²SCAN, PBEsol and the LDA, with Bader's charges by critic2 (12 atoms): 179 s on 16 vCPUs (AMD EPYC)."]}